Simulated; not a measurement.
{"formula": "Pt2In3", "space_group": "P-3m1", "property": "Bader charges", "method": {"name": "r²SCAN, with Bader's analysis of the density", "program": "our DFT code", "known_error": "In our tests on over 100 crystals, our DFT code's and VASP's mean charges of an element differed by 0.01 e in the median, and by about 0.3 e at most, in perchlorates, where our DFT code's match a calculation with all the electrons."}, "notes": ["Sites are numbered by element in the order of the structure's list, and are given only where an element's atoms differ by 0.05 e or more.", "A Bader charge is not an oxidation state: in a salt it's usually smaller, and in an alloy it also counts how the atoms share the space.", "Our own script averages the atoms' charges, and gives any maximum of the density on a bond between two like atoms of a non-metal or metalloid to those atoms.", "Electrons between the atoms, as in an electride, count as an atom's unless the density has a maximum there.", "The values leave out spin–orbit coupling."], "values": {"mean_charges_e": {"Pt": -1.15, "In": 0.77}, "charges_of_unlike_sites_e": {"In1": 0.8, "In2": 0.75}, "mean_basin_volumes_Å3": {"Pt": 23.2, "In": 18.0}}, "structure": {"cell": {"a": 4.566, "c": 5.569}, "sites": [["Pt", "2d", "1/3", "2/3", 0.1623], ["In", "1a", 0, 0, 0], ["In", "2d", "1/3", "2/3", 0.6504]], "relaxed_in": "r²SCAN", "starting_structure": "a calculated one from the Materials Project"}, "ground_state": {"method": "r²SCAN", "program": "our DFT code", "energy_above_hull_meV_per_atom": 14, "magnetic_order": "none"}, "run_times": {"this_property": ["Our DFT code, r²SCAN single point with Bader charges (5 atoms, 972 k-points): 15 s on 4 vCPUs (Intel Xeon)."]}}